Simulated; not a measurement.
{"formula": "BaPdAg", "space_group": "C2/m", "property": "Bader charges", "method": {"name": "r²SCAN, with Bader's analysis of the density", "program": "our DFT code", "known_error": "In our tests on over 100 crystals, our DFT code's and VASP's mean charges of an element differed by 0.01 e in the median, and by about 0.3 e at most, in perchlorates, where our DFT code's match a calculation with all the electrons."}, "notes": ["A Bader charge is not an oxidation state: in a salt it's usually smaller, and in an alloy it also counts how the atoms share the space.", "Our own script averages the atoms' charges, and gives any maximum of the density on a bond between two like atoms of a non-metal or metalloid to those atoms.", "Electrons between the atoms, as in an electride, count as an atom's unless the density has a maximum there."], "values": {"mean_charges_e": {"Ba": 1.23, "Pd": -0.72, "Ag": -0.51}, "mean_basin_volumes_Å3": {"Ba": 28.1, "Pd": 24.9, "Ag": 27.7}}, "structure": {"cell": {"a": 12.082, "b": 4.696, "c": 5.922, "beta": 106.09}, "sites": [["Ba", "4i", 0.1149, 0, 0.2989], ["Pd", "4i", 0.2138, 0, 0.8752], ["Ag", "4i", 0.4033, 0, 0.2793]], "relaxed_in": "r²SCAN", "starting_structure": "a calculated one from the Alexandria database"}, "ground_state": {"method": "r²SCAN", "program": "our DFT code", "energy_above_hull_meV_per_atom": 73, "magnetic_order": "none"}, "run_times": {"this_property": ["Our DFT code, r²SCAN single point with Bader charges (6 atoms, 588 k-points): 98 s on 4 vCPUs (Intel Xeon)."]}}